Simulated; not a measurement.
{"formula": "C10H10Ag3N3O12S2", "space_group": "Pc", "property": "Bader charges", "method": {"name": "r²SCAN+rVV10, with Bader's analysis of the density", "program": "our DFT code", "known_error": "In our tests on over 100 crystals, our DFT code's and VASP's mean charges of an element differed by 0.01 e in the median, and by about 0.3 e at most, in perchlorates, where our DFT code's match a calculation with all the electrons."}, "notes": ["Sites are numbered by element in the order of the structure's list, and are given only where an element's atoms differ by 0.05 e or more.", "A Bader charge is not an oxidation state: in a salt it's usually smaller, and in an alloy it also counts how the atoms share the space.", "Our own script averages the atoms' charges, and gives any maximum of the density on a bond between two like atoms of a non-metal or metalloid to those atoms.", "The remaining notes are on the crystal's structure and ground state.", "r²SCAN+rVV10 puts Cu's and Ag's filled d levels too high, so such a compound's gap is typically 0.6 to 1.1 eV too narrow, and can close."], "caution": "The crystal's structure or ground state is in some doubt; see the notes after the results.", "values": {"mean_charges_e": {"Ag": 0.75, "C": 0.34, "O": -1.15, "N": -0.61, "H": 0.32, "S": 3.4}, "charges_of_unlike_sites_e": {"C1": 0.49, "C2": -0.15, "C3": 0.0, "C4": 1.36, "C5": -0.03, "C6": 1.36, "C7": -0.02, "C8": 0.0, "C9": -0.15, "C10": 0.5, "O1": -0.55, "O2": -1.39, "O3": -0.58, "O4": -0.56, "O5": -1.4, "O6": -1.25, "O7": -1.37, "O8": -1.38, "O9": -1.26, "O10": -1.24, "O11": -1.38, "O12": -1.38, "N1": 0.89, "N2": -1.35, "N3": -1.37, "H1": 0.64, "H2": 0.63, "H3": 0.19, "H4": 0.11, "H5": 0.52, "H6": 0.1, "H7": 0.1, "H8": 0.55, "H9": 0.14, "H10": 0.17}, "mean_basin_volumes_Å3": {"Ag": 19.4, "C": 9.6, "O": 15.2, "N": 11.1, "H": 4.0, "S": 5.0}}, "structure": {"cell": {"a": 11.554, "b": 5.245, "c": 16.638, "beta": 123.29}, "sites": [["Ag", "2a", 0, 0.0851, 0], ["Ag", "2a", 0.1508, 0.2443, 0.4206], ["Ag", "2a", 0.2688, 0.2246, 0.8468], ["C", "2a", 0.4507, -0.0096, 0.724], ["C", "2a", 0.4727, 0.2168, 0.1843], ["C", "2a", 0.5771, 0.216, 0.5231], ["C", "2a", 0.5917, 0.4296, 0.4766], ["C", "2a", 0.6006, 0.3474, 0.2376], ["C", "2a", 0.6781, 0.0508, 0.369], ["C", "2a", 0.6819, 0.1482, 0.6137], ["C", "2a", 0.7014, 0.2662, 0.3275], ["C", "2a", 0.8051, 0.2924, 0.663], ["C", "2a", 0.8176, 0.4999, 0.1186], ["O", "2a", 0.0179, 0.3709, 0.526], ["O", "2a", 0.0513, 0.3917, 0.8079], ["O", "2a", 0.1081, 0.3543, 0.1416], ["O", "2a", 0.1625, 0.2426, 0.6726], ["O", "2a", 0.2319, 0.1281, 0.0306], ["O", "2a", 0.2738, 0.2222, 0.328], ["O", "2a", 0.3107, 0.429, 0.5697], ["O", "2a", 0.4166, 0.2807, 0.0137], ["O", "2a", 0.5018, 0.4987, 0.8917], ["O", "2a", 0.7636, 0.0347, 0.9519], ["O", "2a", 0.8769, 0.2506, 0.8385], ["O", "2a", 0.9735, 0.0516, 0.2786], ["N", "2a", 0.0969, 0.4176, 0.6139], ["N", "2a", 0.5511, 0.0669, 0.8133], ["N", "2a", 0.7138, 0.4386, 0.0286], ["H", "2a", 0.2088, 0.2697, 0.2603], ["H", "2a", 0.3609, 0.3133, 0.3483], ["H", "2a", 0.3561, 0.101, 0.687], ["H", "2a", 0.4819, 0.1079, 0.4855], ["H", "2a", 0.5338, 0.2264, 0.842], ["H", "2a", 0.6188, 0.5121, 0.2065], ["H", "2a", 0.6703, -0.0161, 0.6483], ["H", "2a", 0.7272, 0.2812, -0.0041], ["H", "2a", 0.7999, 0.3636, 0.3693], ["H", "2a", 0.9075, 0.3765, 0.1527], ["S", "2a", 0.3475, 0.306, 0.0656], ["S", "2a", 0.937, 0.2147, 0.7816]], "relaxed_in": "r²SCAN+rVV10", "starting_structure": "a measured one from the Crystallography Open Database"}, "ground_state": {"method": "r²SCAN+rVV10", "program": "our DFT code", "energy_above_hull_meV_per_atom": 316, "magnetic_order": "none"}, "notes_on_the_results": {"notes": ["The remaining notes are on the crystal's structure and ground state.", "Its volume ends 5% smaller than in the measured structure from which it began."]}, "run_times": {"this_property": ["Our DFT code, r²SCAN+rVV10 single point with Bader charges (80 atoms, 60 k-points): 92 s on 16 vCPUs (AMD EPYC)."]}}